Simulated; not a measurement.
{"formula": "CaMoO3", "space_group": "Pnma", "property": "surface energy and work function", "of": {"face": "(1 0 0)", "termination": "2 O, with Ca at 0.85 Å beneath it as cut"}, "method": {"name": "r²SCAN on a slab", "program": "dft", "known_error": "In our r²SCAN tests on four faces of Fe and Ni, work functions were 0.25 to 1.0 eV too low, and Fe's mean surface energy matched measurement; other magnets' are untested."}, "notes": ["The slab was started in the crystal's magnetic order, and no other was tried at the face.", "The surface stress is rough: in our test on one face of a metal, it went from 0.8 to 1.9 N/m with the mesh and the thickness.", "The moments are sizes, for each element's outermost atoms, however deep those lie. Each is within a sphere whose radius is about 0.4 of its atom's shortest bond, so a change in that bond at the face changes the value by that alone.", "The cut breaks 14.3 Ca–O (2.46 to 2.60 Å) and 9.6 Mo–O (2.03 Å) bonds per nm², for the two new faces together.", "The slab's atoms weren't shaken in DFT, so any distortion that orders the orbitals at the face may have been missed. In our tests with a U on six faces whose ions have a choice of orbitals, shaking lowered two surface energies, by 12 and 23%.", "The slab is bare and stoichiometric. A learned potential (PET-OMat) chose its cut and starting positions, from which r²SCAN relaxed it. A reconstruction may have been missed, and no other thickness was tried.", "The remaining notes are on the crystal's structure and ground state.", "Without a U, r²SCAN can turn an insulating oxide or halide with moments into a metal.", "r²SCAN can give a metal moments that are too large, or that the real one lacks, and can choose the wrong order."], "caution": "Some of these results are doubtful; see the notes after them.", "structure": {"cell": {"a": 5.656, "b": 7.676, "c": 5.451}, "sites": [["Ca", "4c", 0.054, 0.25, 0.4839], ["Mo", "4a", 0, 0, 0], ["O", "4c", 0.478, 0.25, 0.5839], ["O", "8d", 0.2037, 0.5455, 0.6999]], "relaxed_in": "r²SCAN", "starting_structure": "a measured one from the Crystallography Open Database", "slab": {"atoms": 40, "thickness_A": 11.3, "surface_cell": {"a": 5.45, "b": 7.68, "gamma": 90.0}}}, "values": {"surface_energy_J_per_m2": 1.44, "work_function_eV": 3.71, "tensile_surface_stress_averaged_over_directions_N_per_m": 0.5, "outer_atoms_move_out_from_slab_middle_A": {"O": -0.16}, "moment_within_spheres_of_topmost_atoms_μB": {"Mo": 0.71}, "their_moment_within_spheres_in_the_crystal_μB": {"Mo": 0.86}}, "ground_state": {"method": "r²SCAN", "program": "dft", "energy_above_hull_meV_per_atom": 35, "magnetic_order": "antiferromagnetic"}, "notes_on_the_results": {"notes": ["In r²SCAN+U (U = 2.7 eV on Mo) the crystal has a gap of 1.18 eV. Here it's relaxed and cut without the U, since our slabs can't be started from the orbitals that it fills with one. The slab's d or f electrons may still have settled in other orbitals than the crystal's, which isn't checked directly.", "The remaining notes are on the crystal's structure and ground state.", "Against the structure on which the magnetic orders were first compared, the lowest one's relaxation strains the crystal by up to 1.5% and shifts atoms by up to 0.11 Å."]}, "run_times": {"this_property": ["The learned potential PET-OMat, first guess at the structure, which DFT may not use (20 atoms): 7 s on 4 vCPUs (AMD EPYC).", "The learned potential PET-OMat, screening and relaxations of candidate slabs, 4 runs: from 79 s (at most 96 atoms, 1 face) to 4.7 min (at most 96 atoms, 11 faces) on 16 vCPUs (Intel Xeon), summing to 9.2 min.", "r²SCAN relaxation in a fixed cell, 3 runs (40 atoms, spin-polarised, cell with vacuum): from 10 min (35 k-points, 9 steps) to 17 min (49 k-points, 7 steps) on 16 vCPUs (AMD EPYC), summing to 39 min.", "r²SCAN single point, 6 runs (spin-polarised): from 2.7 min (20 atoms, 900 k-points) to 12 min (40 atoms, 100 k-points, cell with vacuum) on 16 vCPUs, summing to 32 min.", "Together these used 22 vCPU-hours.", "These runs were for 3 cuts of its faces together."]}}